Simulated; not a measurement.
{"formula": "Ti3SiC", "space_group": "Cmcm", "property": "surface energy and work function", "of": {"face": "(1 3 0)", "termination": "Si, with Ti at 0.24 Å beneath it as cut"}, "method": {"name": "r²SCAN on a slab", "program": "dft", "known_error": "In our r²SCAN tests, work functions were 0.2 eV too low on average and up to 0.7 (37 faces of 16 crystals), and five elements' mean surface energies within 21% of measurement; compounds' are untested."}, "notes": ["The surface stress is rough: in our test on one face of a metal, it went from 0.8 to 1.9 N/m with the mesh and the thickness.", "The cut breaks 31.1 Ti–Ti (2.82 to 3.15 Å), 13.8 Ti–Si (2.62 to 3.12 Å) and 6.9 Ti–C (2.12 Å) bonds per nm², for the two new faces together.", "The slab is bare and stoichiometric. A learned potential (PET-OMat) chose its cut and starting positions, from which r²SCAN relaxed it. A reconstruction may have been missed, and no other thickness was tried."], "caution": "The crystal's structure or ground state is in some doubt; see the notes after the results.", "structure": {"cell": {"a": 3.15, "b": 10.431, "c": 8.227}, "sites": [["Ti", "4c", 0, 0.0488, 0.25], ["Ti", "8f", 0, 0.3695, 0.0457], ["Si", "4c", 0, 0.7493, 0.25], ["C", "4a", 0, 0, 0]], "relaxed_in": "r²SCAN", "starting_structure": "a calculated one from the Alexandria database", "slab": {"atoms": 50, "thickness_A": 11.7, "surface_cell": {"a": 7.04, "b": 8.23, "gamma": 90.0}}}, "values": {"surface_energy_J_per_m2": 2.04, "work_function_eV": 4.2, "tensile_surface_stress_averaged_over_directions_N_per_m": 2.2, "outer_atoms_move_out_from_slab_middle_A": {"Si": 0.07}}, "ground_state": {"method": "r²SCAN", "program": "dft", "energy_above_hull_meV_per_atom": 8, "magnetic_order": "none"}, "notes_on_the_results": {"notes": ["The remaining notes are on the crystal's structure and ground state.", "The crystal lies 8 meV per atom above another structure of this formula, one built by analogy with a form of Ce₃SiC, in space group Pnma."]}, "run_times": {"this_property": ["The learned potential PET-OMat, first guess at the structure, which DFT may not use (10 atoms): 9 s on 4 vCPUs (AMD EPYC).", "The learned potential PET-OMat, screening and relaxations of candidate slabs, 3 runs (at most 112 atoms): from 40 s (1 face) to 4.1 min (14 faces) on 16 vCPUs (AMD EPYC), summing to 5.5 min.", "r²SCAN relaxation in a fixed cell (50 atoms, 30 k-points, cell with vacuum, 5 steps): 52 s on 16 vCPUs (Intel Xeon).", "r²SCAN single point (50 atoms, 56 k-points, cell with vacuum): 4 s on one H100 GPU.", "r²SCAN single point, 3 runs: from 50 s (10 atoms, 1,440 k-points) to 3.6 min (20 atoms, 819 k-points) on 4 vCPUs, summing to 6.7 min.", "r²SCAN relaxation in a fixed cell, 3 runs (cell with vacuum): from 40 s (30 atoms, 60 k-points, 4 steps) to 1.8 min (60 atoms, 30 k-points, 6 steps) on 16 vCPUs (AMD EPYC), summing to 3.2 min.", "r²SCAN single point, 4 runs: from 28 s (10 atoms, 1,638 k-points) to 58 s (60 atoms, 63 k-points, cell with vacuum) on 16 vCPUs (AMD EPYC), summing to 3.0 min.", "Together these used 3.8 vCPU-hours and 4 s of an H100.", "These runs were for 4 cuts of its faces together."]}}